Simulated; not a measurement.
{"formula": "K2LiAlH6", "space_group": "R-3m", "property": "point defect", "of": {"defect": "Mg on Li's site"}, "method": {"name": "r²SCAN supercell at one k-point, searched from several starting structures in PBEsol, corrected for its size, and set against HSE06's band edges", "program": "VASP 6.6.1, with our DFT code for the band edges and the permittivity, and pydefect 0.10.1 for the correction"}, "notes": ["Charges from +1 to −1 were calculated, in a supercell of 60 atoms whose images lie 9.6 Å apart. There, at one mean-value k-point, away from Γ, VASP relaxed ten defect structures with PBEsol, and then, with r²SCAN, the best at each charge that the defect held. A relaxation stops, often at its first step in the second functional, once it is predicted to gain under 4 meV more in the first or 8 meV in the second, and that gain is counted. One that runs out of steps may have up to 50 meV left. The size correction (after Kumagai and Oba) uses a static permittivity of 7.5 to 8.3 by axis.", "The remaining notes are on the crystal's structure and ground state.", "The gap in r²SCAN is typically 20 to 30% too narrow, by our tests."], "caution": "Some of these results are doubtful; see the notes after them.", "values": {"host_band_gap_eV": 3.69, "stable_charges": [1, 0], "transition_levels": [{"charges": "+1/0", "above_valence_band_eV": 3.59, "below_conduction_band_eV": 0.1, "kind": "shallow donor"}], "formation_energy_with_fermi_level_at_valence_band_top_eV": {"+1": -1.64, "0": 1.96}, "formation_energy_with_fermi_level_in_mid_gap_eV": 0.21, "growth_for_these_energies": {"chemical_potentials_from_elements_at_0_K_eV": {"Mg": -0.24, "Li": -0.41}, "in_equilibrium_with": ["solid LiH from the Materials Project", "solid K₂Al₃ (structure by analogy)", "solid KH from the Materials Project", "solid K₂MgH₄ from the Materials Project"]}}, "structure": {"cell": {"a": 5.564, "c": 27.142}, "sites": [["K", "6c", 0, 0, 0.127], ["K", "6c", 0, 0, 0.2863], ["Li", "6c", 0, 0, 0.4075], ["Al", "3a", 0, 0, 0], ["Al", "3b", 0, 0, 0.5], ["H", "18h", 0.1445, 0.8555, 0.4608], ["H", "18h", 0.1512, 0.8488, 0.0372]], "relaxed_in": "r²SCAN", "starting_structure": "a calculated one from the Materials Project"}, "ground_state": {"method": "r²SCAN", "program": "our DFT code", "energy_above_hull_meV_per_atom": 0, "magnetic_order": "none"}, "notes_on_the_results": {"notes": ["Aligned by the mean electrostatic potential, HSE06's valence-band top lies 0.38 eV below r²SCAN's, and its conduction-band bottom 0.06 eV above r²SCAN's, whose gap is 3.25 eV with the supercell's settings. Unless it is said below, a deep level stays put while those edges move, so its depth changes by that edge's shift.", "The level (+1/0) is shallow: no deeper state of its electron was found by a search that began in PBEsol, and a hydrogen-like model with a calculated band mass of 0.45 free-electron masses binds it by roughly 0.1 eV.", "At a charge of +1, it has 6 H at 1.91 to 1.99 Å, where Li had 6 H at 2.01 Å.", "By these energies the crystal can't form from H₂ at 1000 K and 1 bar (−0.71 eV for H), so the growth that needs the least of that gas is taken, whether or not it is the best.", "At a charge of −1 the extra electrons spread widely from each of the search's usual starting structures that settled in PBEsol, whose conduction band lies too low. So four distorted starting structures were relaxed again at a k-point where that band lies 0.37 eV higher. The lowest structure that kept those electrons localised wasn't the best at that charge back at the usual k-point. A DX centre isn't ruled out.", "With the Fermi level at the valence-band top, the formation energy is 6.37 eV at a charge of −1. By these runs that charge is never stable, and in a larger cell the defect may not keep it.", "With the Fermi level less than 1.64 eV above the valence-band top its energy is below zero, so it would form until it had pushed the Fermi level back.", "Only the nearest neighbours are listed, so longer bonds may be left out. HSE06 often makes so wide a gap too narrow, by a few tenths of an eV or, in the widest, by over 2 eV, so levels may lie further from one edge or both than is given, and one just inside the true gap may be missed. The edges' error also passes into the formation energies of charged states, and of those with a shallow or localised carrier."], "on_the_method": {"known_error": "Twenty donors' levels were 0.15 eV from measured ones on average, but the seven deeper than 0.1 eV were 0.4 off and the worst 1.4; formation energies were 0.5 eV off for Schottky and Frenkel pairs, nearly all in halides, and a like calculation of neutral oxygen vacancies was 0.8 eV off."}}, "run_times": {"this_property": ["Our DFT code, r²SCAN single point (20 atoms, 32 k-points): 5 s on 4 vCPUs (AMD EPYC).", "Our DFT code, HSE06 single point with band energies (20 atoms, 25 k-points, bands at 1 k-point): 47 s on 16 vCPUs (AMD EPYC).", "Our DFT code, r²SCAN single point with band energies (20 atoms, 108 k-points, bands at 4 k-points): 7 s on 4 vCPUs (AMD EPYC).", "Our DFT code, r²SCAN DFPT Γ-point phonons, permittivity and Born charges with their ground state (20 atoms, 32 k-points, further k-points of its own for the field's response): 18 s on 16 vCPUs (AMD EPYC).", "pydefect, finite-size charge corrections, 11 runs: 2 to 3 s each on 4 vCPUs (AMD EPYC), summing to 23 s.", "Its runs, timed or not, include those on the perfect crystal, and any on an element, but not those behind its hull of competing phases."]}}